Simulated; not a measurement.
{"material": "amorphous As₁₆Sb₁₀Te₄₈.₈Se₂₅.₂", "family": "chalcogenide glasses", "design": {"Ge": 0, "As": 16, "Sb": 10, "Si": 0, "Ga": 0, "chalcogens": {"Te": 66, "Se": 34}}, "nominal_atomic_percent": {"As": 16, "Sb": 10, "Te": 48.84, "Se": 25.16}, "method": "One small cell of this glass, which a learned potential quenched from the melt. r²SCAN-D3 in the DFT code relaxed the atoms without spin, in a cell whose volume the potential had set, and HSE06 was run on the result. A gap lies between a cell's highest filled and lowest empty levels at Γ. The gap without tail states leaves about four orbitals per hundred atoms out of each band. The formation energy is from the elements' crystals, with no correction. The quench is many orders of magnitude faster than any real melt's, and the glass has no hydrogen or pores, so a deposited film may be denser or lighter. This composition may crystallise or unmix when it is really melted. In tests r²SCAN-D3 lowered the potential's resting cells by 20 to 75 meV/atom, so the potential's structures are approximate. No glass with Sb and without Ge was compared with measurements. In such selenides this potential has given Sb four Se at 2.72 Å, where measured Ge–Ga–Sb–Se glasses have three at 2.58 Å, so this network may be its artefact.", "check_against_measurements": "None of these values has been checked against measurements.", "atoms_in_the_cell": {"As": 12, "Sb": 8, "Se": 20, "Te": 38}, "shows_crystalline_order": false, "formation_energy_ev_per_atom": 0.025, "r2scan_gap_ev": 0.246, "r2scan_gap_without_tail_states_ev": 0.861, "hse06_gap_ev": 0.351, "hse06_gap_without_tail_states_ev": 1.152, "relaxation": {"converged": true, "steps": 13, "energy_change_ev": -2.186, "largest_force_left_ev_per_angstrom": 0.037}, "structure_from_the_learned_potential": {"cubic_cell_side_angstrom": 13.726, "positions_angstrom": {"As": [[2.412, 2.131, 0.134], [0.794, 10.106, 9.336], [12.976, 0.323, 12.42], [12.772, 0.416, 1.225], [4.691, 5.488, 1.368], [11.963, 2.175, 6.754], [6.992, 4.818, 8.37], [7.084, 4.285, 12.101], [9.959, 13.568, 9.11], [3.018, 4.745, 11.888], [10.59, 13.156, 4.113], [10.013, 6.888, 12.361]], "Sb": [[0.837, 11.103, 0.551], [0.965, 0.056, 8.476], [6.369, 7.335, 5.804], [5.866, 9.233, 2.378], [3.64, 8.036, 8.242], [11.581, 8.573, 1.319], [6.159, 13.618, 8.714], [9.773, 4.227, 1.466]], "Se": [[0.173, 0.887, 6.11], [11.669, 6.112, 0.277], [0.87, 12.353, 11.932], [3.998, 11.186, 2.606], [2.538, 5.787, 0.315], [5.8, 8.794, 13.539], [10.516, 2.874, 13.076], [10.125, 0.687, 6.123], [4.798, 9.4, 6.344], [0.041, 8.72, 13.525], [4.273, 7.156, 3.036], [12.103, 11.825, 1.119], [0.67, 2.29, 12.188], [9.799, 9.158, 13.112], [8.002, 6.015, 13.595], [1.652, 6.199, 10.489], [7.168, 7.203, 8.291], [8.162, 1.292, 9.717], [13.092, 11.748, 8.353], [1.219, 8.615, 7.448]], "Te": [[0.591, 11.707, 4.585], [3.915, 5.371, 6.995], [6.33, 11.981, 11.54], [8.853, 4.267, 6.471], [8.054, 11.416, 7.646], [10.263, 12.2, 11.342], [7.22, 4.583, 4.325], [11.303, 5.432, 4.652], [8.385, 10.295, 10.206], [1.69, 9.446, 3.418], [4.139, 1.752, 10.021], [5.458, 13.184, 1.761], [4.047, 10.714, 10.494], [11.899, 3.17, 3.178], [13.071, 5.081, 10.491], [7.693, 2.208, 1.999], [3.417, 9.219, 12.766], [10.874, 8.278, 8.434], [3.814, 0.414, 5.349], [6.161, 1.463, 6.267], [1.632, 5.843, 5.41], [11.692, 10.867, 4.912], [8.69, 7.688, 2.724], [8.89, 4.551, 10.197], [5.244, 5.919, 11.134], [8.128, 12.244, 4.282], [8.956, 8.655, 5.26], [11.86, 1.743, 9.403], [4.3, 3.365, 2.978], [7.87, 11.726, 1.547], [4.339, 0.713, 12.564], [3.298, 12.31, 7.377], [1.617, 0.3, 1.922], [12.463, 8.924, 10.607], [12.094, 5.812, 8.002], [1.626, 3.684, 3.688], [9.173, 0.794, 0.054], [13.217, 7.487, 3.769]]}}, "structure_relaxed_by_dft": {"cubic_cell_side_angstrom": 13.726, "positions_angstrom": {"As": [[2.592, 2.256, 0.237], [0.711, 9.909, 9.587], [13.044, 0.677, 12.372], [12.562, 0.602, 1.086], [4.859, 5.749, 1.369], [11.764, 2.076, 6.768], [6.852, 4.728, 8.405], [7.014, 4.182, 12.179], [9.932, 13.182, 8.893], [3.065, 4.921, 12.004], [10.508, 13.216, 4.129], [9.962, 6.758, 12.362]], "Sb": [[0.91, 11.275, 0.503], [0.878, 13.629, 8.488], [6.206, 7.009, 5.742], [5.983, 9.465, 2.346], [3.733, 7.834, 8.301], [11.721, 8.693, 1.149], [5.995, 13.481, 8.819], [10.001, 4.27, 1.504]], "Se": [[0.041, 0.845, 6.169], [11.832, 6.258, 0.154], [0.817, 12.628, 11.924], [3.846, 11.257, 2.491], [2.681, 6.072, 0.414], [5.876, 8.692, 13.552], [10.643, 3.058, 12.976], [9.831, 0.693, 6.126], [4.593, 9.025, 6.143], [0.04, 9.027, 13.204], [4.455, 7.347, 3.109], [12.199, 11.981, 1.189], [0.863, 2.514, 12.342], [9.57, 8.972, 13.098], [8.052, 5.817, 13.689], [1.616, 6.432, 10.83], [6.926, 7.157, 8.288], [8.199, 0.967, 9.557], [13.086, 11.526, 8.46], [1.452, 8.944, 7.53]], "Te": [[0.367, 11.599, 4.709], [3.516, 5.146, 7.219], [6.211, 12.094, 11.781], [8.911, 4.377, 6.744], [7.963, 11.085, 7.76], [10.317, 11.924, 11.274], [7.335, 4.042, 4.397], [11.019, 5.433, 4.444], [8.273, 10.284, 10.356], [1.403, 9.379, 3.417], [4.476, 1.85, 10.11], [5.107, 13.393, 2.027], [4.007, 10.863, 10.785], [12.197, 3.204, 3.36], [13.532, 4.716, 9.903], [8.316, 2.116, 2.355], [3.455, 8.977, 12.863], [11.329, 7.867, 7.84], [3.517, 1.217, 6.005], [6.236, 1.37, 6.468], [1.7, 6.055, 5.239], [11.436, 10.898, 4.932], [8.716, 8.14, 2.506], [8.721, 4.43, 10.2], [5.325, 5.94, 11.183], [8.074, 12.265, 4.204], [8.648, 8.384, 5.226], [11.771, 1.449, 9.368], [4.512, 3.59, 2.923], [7.689, 12.081, 1.446], [4.784, 0.91, 12.791], [3.031, 12.369, 6.897], [1.488, 0.602, 1.921], [12.29, 8.442, 10.273], [12.612, 5.348, 7.433], [1.695, 3.804, 3.617], [9.477, 0.84, 13.666], [13.017, 7.506, 3.69]]}}, "run_times": ["a learned potential's quench at 0.5 K/ps in LAMMPS, 4 melts to a run, 4 runs (399 to 401 atoms): 4,709 to 5,211 s each on 4 vCPUs (AMD EPYC).", "a learned potential's quench of 6 small cells in LAMMPS (78 atoms): 169 s on 4 vCPUs (AMD EPYC).", "r²SCAN-D3 relaxation, 6 runs (78 to 82 atoms): 190 to 828 s each on 16 vCPUs (Intel Xeon).", "r²SCAN-D3 single point, 6 runs (78 to 82 atoms): 15 to 31 s each on 16 vCPUs (Intel Xeon).", "HSE06 single point, 6 runs (78 to 82 atoms): 45 to 78 s each on 16 vCPUs (Intel Xeon)."]}